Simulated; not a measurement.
{"formula": "Co2FeAl", "space_group": "P4/mmm", "property": "Raman spectrum", "method": {"name": "harmonic modes at Γ, from force constants by displacements in r²SCAN", "program": "The DFT code, with our own scripts for the modes and their symmetries", "known_error": "In our tests on 8 metals, half of 23 measured Raman lines were met within 2.1%, but three were 13 to 15% off."}, "notes": ["The lines' areas aren't calculated.", "Scattering by magnons is left out.", "The k-points can move a metal's low modes far: in our tests a denser mesh raised one by half in one metal, and made a large imaginary one real in another.", "The remaining notes are on the crystal's structure and ground state.", "r²SCAN puts the magnetic metals Cr, Fe and Co too low in energy beside many of their compounds, so one that has been made can seem unstable, most of all where that element is among its competing phases.", "r²SCAN can give a metal moments that are too large, or that the real one lacks, and can choose the wrong order."], "caution": "Some of these results are doubtful; see the notes after them.", "structure": {"cell": {"a": 2.843, "c": 5.649}, "sites": [["Co", "2g", 0, 0, 0.241], ["Fe", "1c", 0.5, 0.5, 0], ["Al", "1d", 0.5, 0.5, 0.5]], "relaxed_in": "r²SCAN", "starting_structure": "a calculated one from the Open Quantum Materials Database"}, "values": {"lines_allowed_by_symmetry": 2, "strongest_line_cm-1": null, "strongest_line_percent_of_area": null, "strongest_line_efficiency_1e-9_per_cm_per_sr": null, "total_efficiency_1e-9_per_cm_per_sr": null, "lines": [{"frequency_cm-1": 217, "symmetry": "Eg", "kinetic_energy_and_motion": "Co 100%"}, {"frequency_cm-1": 272, "symmetry": "A1g", "kinetic_energy_and_motion": "Co 100%"}], "optical_modes_by_where_symmetry_allows_them": {"Raman": "A1g + Eg", "infrared": "2A2u + 2Eu"}}, "ground_state": {"method": "r²SCAN", "program": "dft", "energy_above_hull_meV_per_atom": 34, "magnetic_order": "ferromagnetic"}, "notes_on_the_results": {"notes": ["In r²SCAN the crystal has no gap, so any laser would be in resonance.", "A separate calculation of its harmonic spectrum, by frozen waves, found no imaginary mode at its own wavevectors.", "The remaining notes are on the crystal's structure and ground state.", "The crystal lies 34 meV per atom above another structure of this formula, one from the Materials Project in space group Fm-3m."]}, "run_times": {"this_property": ["r²SCAN finite-difference Γ-point phonons with their ground state (4 atoms, 4,096 k-points, spin-polarised): 4.0 min on 16 vCPUs (AMD EPYC)."]}}